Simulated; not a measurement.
{"material": "amorphous Dy₀.₇Y₀.₃O₁.₅ on GaN", "family": "amorphous insulators on GaN and silicon carbide", "design": {"channel": "GaN", "host": "Dy", "guest": "Y", "share": 0.3, "nitrogen": 0}, "what": "band alignment of amorphous Dy₀.₇Y₀.₃O₁.₅ on GaN(0001)", "method": "The line-up is the mean of 10 stacks in r²SCAN, and the insulator's edges are the median of 6 vibrating cells in dielectric-dependent PBE0. All were quenched with the learned potential PET-MAD. The channel's edges are HSE06's, with spin–orbit coupling. The code is our DFT code, but for the channel's lattice and spin–orbit shift and the permittivity, which are VASP's. The interfaces are abrupt, with no interlayer. A stack has a gap if r²SCAN gives it over 0.3 eV at its one k-point. The others are averaged in, and the barriers are unsound if they are the majority. The optical permittivity is from r²SCAN in VASP.", "check_against_measurements": {"summary": "Barriers for holes were compared with 18 photoemission values from three groups, mostly of simple oxides on GaN. A change of insulator within one group's values was 0.63 eV off, against 1.03 eV for predicting no change, but among the metal oxides alone it was hardly better than predicting no change. Barriers for electrons failed the same check (1.6 eV off, no better than no change), and oxynitrides, the interface's own dipole and the other properties are unchecked.", "properties": {"barrier for holes": {"bar": "missed, with an error in a change of 0.63 eV, where 0.5 was allowed and predicting no change gives 1.03", "least_change_taken_as_resolved": "0.65 eV"}}, "failed": {"barrier for electrons": "an error in a change of 1.63 eV, against a bar of 0.50 and 1.60 for predicting no change"}}, "known_limit": "Against 12 measured cases on GaN and SiC, ten of this method's conduction edges were within about 0.8 eV, as often high as low. MgO's was about 3 eV too low, and that of an oxide of Al and Ti 1.5 eV too high. So a change in the barrier for electrons between insulators was no better than predicting none. Where our DFT code holds a lanthanide's 4f shell in the core, it uses pslibrary's PAW files with an added f projector. That projector was set by agreement with VASP, so a repeat in VASP isn't wholly independent.", "caveats": ["The learned potential treated Dy as Y. DFT has Dy with its 4f shell in the core, so the edges leave out any 4f levels.", "By our own rule, a cell is partly crystallised if its cations' strongest Bragg peak is over half a perfect crystal's. Glassy ones have 0.15 to 0.4 of it, and some lie between.", "The hybrid's gaps of these glasses can miss those of real films by about 2 eV either way. Silica's is 9.9 eV against a measured 8.9 (Afanas'ev and Stesmans, 2000), and MgO's barriers on GaN are 2.3 eV for holes and 0.1 for electrons, against a measured 1.2 and 2.8 (Supardan and colleagues, 2019)."], "percent_of_stacks_with_a_gap": 100.0, "channel_gap_ev": 3.154, "values": {"electron_barrier_ev": 1.105, "hole_barrier_ev": 1.145, "insulator_gap_ev": 5.404, "density_g_cm3": 7.115, "optical_permittivity": 3.775}, "standard_errors_of_sampling": {"electron_barrier_ev": 0.136, "hole_barrier_ev": 0.091, "insulator_gap_ev": 0.101, "density_g_cm3": 0.07, "optical_permittivity": 0.026}, "partly_crystallised_but_counted_with_the_rest": {"stacks": "3 of 10", "cells_of_the_glass": "2 of 6"}, "definitions": "The barrier for holes is the channel's valence edge less the insulator's, and that for electrons is the insulator's conduction edge less the channel's. By our own rule, the glass's valence edge passes over one filled level for every 20 anions, which in oxides usually puts it 0.2 to 0.7 eV under the highest, and with nitrogen can put it further. Its conduction edge passes over up to as many empty levels that are spread over fewer than ten atoms.", "run_times": ["r²SCAN and HSE06 on the channel's crystal in our DFT code (4 atoms): 11 s on 16 vCPUs (Intel Xeon).", "melt, quench and vibrations of the glass with PET-MAD, 6 runs (100 atoms): 1,499 to 1,558 s each on 4 vCPUs (AMD EPYC).", "r²SCAN relaxation of the glass in our DFT code, 6 runs (100 atoms): 156 to 472 s each on 16 vCPUs (Intel Xeon).", "levels of the glass in our DFT code, once with HSE06 and twice with dielectric-dependent PBE0, 6 runs (100 atoms): 427 to 939 s each on 16 vCPUs (Intel Xeon).", "melt and quench of the insulator on the channel with PET-MAD, 10 runs (277 atoms): 1,023 to 1,332 s each on 16 vCPUs (AMD EPYC, Intel Xeon).", "r²SCAN relaxation of the stack in our DFT code, 10 runs (367 atoms): 448 to 1,410 s each on 16 vCPUs (Intel Xeon)."]}